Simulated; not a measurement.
{"formula": "Cu5CdBr12", "space_group": "C2/m", "property": "Bader charges", "method": {"name": "r²SCAN+U+rVV10 (U = 3 eV on Cu), with Bader's analysis of the density", "program": "our DFT code", "known_error": "In our tests on over 100 crystals, our DFT code's and VASP's mean charges of an element differed by 0.01 e in the median, and by about 0.3 e at most, in perchlorates, where our DFT code's match a calculation with all the electrons."}, "notes": ["Sites are numbered by element in the order of the structure's list, and are given only where an element's atoms differ by 0.05 e or more.", "A Bader charge is not an oxidation state: in a salt it's usually smaller, and in an alloy it also counts how the atoms share the space.", "Our own script averages the atoms' charges, and gives any maximum of the density on a bond between two like atoms of a non-metal or metalloid to those atoms.", "The remaining notes are on the crystal's structure and ground state.", "A non-collinear magnetic order, of which none was calculated, may be lower.", "In our tests on five chlorides and bromides, the gap in r²SCAN with a U was up to 1.5 eV too narrow.", "r²SCAN+U+rVV10 can choose the wrong magnetic order, or give one to a crystal that really has none."], "caution": "The crystal's structure or ground state is in some doubt; see the notes after the results.", "structure": {"cell": {"a": 7.032, "b": 10.688, "c": 12.452, "beta": 79.02}, "sites": [["Cu", "2a", 0, 0, 0], ["Cu", "4g", 0, 0.3328, 0], ["Cu", "4h", 0, 0.1661, 0.5], ["Cd", "2d", 0, 0.5, 0.5], ["Br", "4i", 0.1669, 0, 0.3833], ["Br", "4i", 0.4254, 0, 0.8805], ["Br", "8j", 0.078, 0.1667, 0.1181], ["Br", "8j", 0.1779, 0.318, 0.373]], "relaxed_in": "r²SCAN+U+rVV10 (U = 3 eV on Cu)", "starting_structure": "a calculated one from the Alexandria database"}, "values": {"mean_charges_e": {"Cu": 0.81, "Cd": 1.06, "Br": -0.43}, "charges_of_unlike_sites_e": {"Br1": -0.41, "Br2": -0.42, "Br3": -0.4, "Br4": -0.47}, "mean_basin_volumes_Å3": {"Cu": 12.2, "Cd": 16.7, "Br": 31.8}}, "ground_state": {"method": "r²SCAN+U+rVV10", "program": "our DFT code", "energy_above_hull_meV_per_atom": 18, "magnetic_order": "antiferromagnetic"}, "notes_on_the_results": {"notes": ["The remaining notes are on the crystal's structure and ground state.", "The crystal's relaxation moved far from the starting structure."]}, "run_times": {"this_property": ["Our DFT code, r²SCAN+U+rVV10 single point with Bader charges (36 atoms, 48 k-points, spin-polarised): 2.6 min on 16 vCPUs (Intel Xeon)."]}}